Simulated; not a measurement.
{"formula": "LaAlO3", "space_group": "R-3c", "property": "point defect", "of": {"defect": "Al on La's site"}, "method": {"name": "r²SCAN supercell at one k-point, searched from several starting structures in PBEsol, corrected for its size, and set against HSE06's band edges, with the energies of the states that are stable or nearly so from a larger supercell of 200 atoms", "program": "VASP 6.6.1, with our DFT code for the band edges and the permittivity, and pydefect 0.10.1 for the correction", "known_error": "This sort of defect wasn't checked systematically, but donors' levels deeper than 0.1 eV were 0.4 eV from measured ones on average, and anion vacancies' 0.6 eV, and localised holes were up to 0.8 eV too deep; formation energies were 0.5 eV off for Schottky and Frenkel pairs, nearly all in halides, and a like calculation of neutral oxygen vacancies was 0.8 eV off; those tests had no larger supercell."}, "notes": ["Charges from +2 to −2 were calculated, in a supercell of 80 atoms whose images lie 10.7 Å apart. There, at one mean-value k-point, away from Γ, VASP relaxed 26 defect structures with PBEsol, and then, with r²SCAN, the best at each charge that the defect held. A relaxation stops, often at its first step in the second functional, once it is predicted to gain under 4 meV more in the first or 8 meV in the second, and that gain is counted. One that runs out of steps may have up to 50 meV left. The size correction (after Kumagai and Oba) uses a static permittivity of 26 to 29 by axis.", "O₂ is taken as no richer than at 1000 K and 1 bar, and all else is at 0 K.", "The remaining notes are on the crystal's structure and ground state.", "The gap in r²SCAN is typically 20 to 30% too narrow, by our tests."], "caution": "Some of these results are doubtful; see the notes after them.", "values": {"host_band_gap_eV": 5.31, "stable_charges": null, "transition_levels": [{"charges": "+2/+1", "above_valence_band_eV": null, "below_conduction_band_eV": null}, {"charges": "+1/0", "above_valence_band_eV": null, "below_conduction_band_eV": null}, {"charges": "0/-1", "above_valence_band_eV": 4.9, "below_conduction_band_eV": 0.41}, {"charges": "-1/-2", "above_valence_band_eV": 5.09, "below_conduction_band_eV": 0.22}], "formation_energy_with_fermi_level_at_valence_band_top_eV": {"+2": 1.87, "+1": null, "0": 3.1, "-1": 8.0, "-2": 13.09}, "formation_energy_with_fermi_level_in_mid_gap_eV": 3.1, "growth_for_these_energies": {"favours_the_defect": "most", "chemical_potentials_from_elements_at_0_K_eV": {"Al": -0.1, "La": -1.64}, "in_equilibrium_with": ["solid Al₂O₃ from the Materials Project"]}, "opposite_growth": {"chemical_potentials_from_elements_at_0_K_eV": {"Al": -0.43, "La": -0.76}, "in_equilibrium_with": ["solid La₂O₃ from the Materials Project"], "adds_to_formation_energy_eV": 1.21}, "unpaired_electrons": {"+2": 0, "+1": 1, "0": 0, "-1": 1, "-2": 0}}, "structure": {"cell": {"a": 5.368, "c": 13.11}, "sites": [["La", "6a", 0, 0, 0.25], ["Al", "6b", 0, 0, 0], ["O", "18e", 0.4704, 0, 0.25]], "relaxed_in": "r²SCAN", "starting_structure": "a measured one from the Crystallography Open Database"}, "ground_state": {"method": "r²SCAN", "program": "our DFT code", "energy_above_hull_meV_per_atom": 0, "magnetic_order": "none"}, "notes_on_the_results": {"notes": ["Aligned by the mean electrostatic potential, HSE06's valence-band top lies 0.78 eV below r²SCAN's, and its conduction-band bottom 0.15 eV above r²SCAN's, whose gap is 4.38 eV with the supercell's settings. Unless it is said below, a deep level stays put while those edges move, so its depth changes by that edge's shift.", "With r²SCAN, VASP also relaxed the states that are stable or nearly so in a larger supercell, of 200 atoms whose images lie 14.2 Å apart, and corrected them likewise. That changed their energies by −0.31 eV at +2, +0.13 eV at 0, +0.09 eV at −1 and −0.03 eV at −2. The results include those changes, while the structures, the relaxation that follows a capture and the energy of any state that wasn't run there are the first cell's. Counting from the valence-band top, the first cell alone gave (+2/+1) unsettled at 0.15 eV; (+1/0) at 0.64 eV; (0/−1) at 4.94 eV; (−1/−2) at 5.21 eV. Not all of that is settled. A still larger cell might move (+2/+1), (−1/−2) and the formation energy by up to as much again, either way.", "Not every state passed its checks in the larger supercell: at a charge of +1, not every run there finished and came to rest (in the form with the hole trapped). So that cell gives no settled energy at a charge of +1. Any figure for a trapped hole that failed has the first cell's binding, and is only rough. That leaves the list of stable charges and the levels (+2/+1) and (+1/0) unsettled.", "At the level (+1/0) the hole is localised on a single O (one with 2 Al and 3 La neighbours). Its energy is taken from the orbital that it empties, in the distorted cell with that orbital filled, since r²SCAN would spread it out, and moves with the valence-band top from r²SCAN to HSE06.", "At a charge of 0, it has 5 O at 1.86 to 1.91 Å, where La had 12 O at 2.53 to 2.84 Å (of which 7 O are now 3.20 to 3.80 Å away), and lies 1.1 Å off the site. At a charge of −1, with one unpaired electron and 51% of the atoms' spin on one Al, it has 5 O at 2.01 to 2.09 Å, where La had 12 O at 2.53 to 2.84 Å (of which 7 O are now 3.08 to 3.61 Å away), and lies 0.9 Å off the site. At a charge of +2, it has 7 O at 1.97 to 2.85 Å, where La had 12 O at 2.53 to 2.84 Å (of which 5 O are now 3.08 to 3.49 Å away), and lies 0.8 Å off the site, and one O atom has moved 1.5 Å towards the defect's site, and two O have formed a bond of 1.52 Å. At a charge of −2, it has 7 O at 1.94 to 2.80 Å, where La had 12 O at 2.53 to 2.84 Å (of which 5 O are now 3.00 to 3.34 Å away), and lies 0.4 Å off the site. At a charge of +1 the defect has the localised hole. 61% of its orbital is on one O, with 16% in all on two more O nearby. The first O's 2 bonds to Al, of 1.86 Å, lengthen by 0.06 Å, and its 3 bonds to La, of 2.58 to 2.63 Å, lengthen by between 0.07 and 0.20 Å.", "The following capture's numbers are only for information, and aren't settled, since the energy of one of its two charges isn't. At a charge of +1 the defect can capture an electron from the conduction-band bottom, which frees 4.68 eV. The atoms then move, by 2.2 amu^½ Å in mass-weighted distance, and give 0.94 eV to phonons, so the emission peaks at 3.74 eV. Of that relaxation, 0.36 eV is the correction for the cell's size, mostly for the ions' polarisation beyond it. The motion and its forces are only those within the cell. By the forces that set off that motion, the phonons' mean energy is 62 meV, and so the Huang–Rhys factor is 15. That makes the band 0.57 eV wide at half its height in the cold, and 0.62 eV at 300 K. The two states' parabolas cross 3.7 eV up, which is the classical barrier to capture without light. Any error in HSE06's gap passes into these energies. Stiff modes rule the phonons' mean energy, so the Huang–Rhys factor is a lower bound. In our tests in GaN, this method's emission peaks were 0.15 to 0.9 eV too low.", "Much of the conduction-band bottom lies on La, whose 4f levels r²SCAN misplaces, so the defect's levels are less sure than usual. That near the conduction-band bottom, and at so high a charge, (−1/−2) may not lie in the gap at all, given the error of the correction for the cell's size.", "By this method a hole also traps itself in the perfect crystal, by 0.33 eV, so no more than the rest of its depth binds it to the defect.", "These numbers aren't settled, and are only for information. The charges that came out stable are +2, +1, 0, −1 and −2. With the Fermi level at the valence-band top, the formation energy came out at 2.46 eV at a charge of +1. A localised carrier's energy is from an orbital of the distorted cell without it, and moves with its band edge from r²SCAN to HSE06. Counted from the valence-band top, the runs put the level (+2/+1) at 0.59 eV and the level (+1/0) at 0.64 eV.", "By this method, but for the move of the valence-band top to HSE06's, the last hole at a charge of +2 is bound hardly more deeply, if at all, than one that traps itself in the perfect crystal, which gains 0.33 eV with its self-interaction avoided. So it may belong or pass to the host, and that charge may not be stable. The charge −1 is stable by only 0.09 eV, which is within this method's error, so it may not be stable at all. An electron that might trap itself beside it wasn't sought. This Al has its usual valence at a charge of 0, so at −2 the last electrons may be trapped on the host's atoms beside it. This Al has no valence electron left to give once the defect's charge is 0, so at +2 the further holes are on the host's atoms. Only the nearest neighbours are listed, so longer bonds may be left out. HSE06 often makes so wide a gap too narrow, by a few tenths of an eV or, in the widest, by over 2 eV, so levels may lie further from one edge or both than is given, and one just inside the true gap may be missed. The edges' error also passes into the formation energies of charged states, and of those with a shallow or localised carrier."]}, "run_times": {"this_property": ["Our DFT code, r²SCAN single point (10 atoms, 108 k-points): 4 s on 4 vCPUs (AMD EPYC).", "Our DFT code, HSE06 single point with band energies (10 atoms, 4×4×4 k-mesh, bands at 1 k-point): 13 s on 16 vCPUs (AMD EPYC).", "Our DFT code, r²SCAN single point with band energies (10 atoms, 6×6×6 k-mesh, bands at 4 k-points): 5 s on 4 vCPUs (AMD EPYC).", "Our DFT code, r²SCAN DFPT Γ-point phonons, permittivity and Born charges with their ground state (10 atoms, 108 k-points, further k-points of its own for the field's response): 20 s on 16 vCPUs (Intel Xeon).", "pydefect, finite-size charge corrections, 37 runs: 2 to 4 s each on 4 vCPUs, summing to 1.7 min.", "Its runs, timed or not, include those on the perfect crystal, and any on an element, but not those behind its hull of competing phases."]}}